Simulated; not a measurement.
{"formula": "MgZr3Tc2", "space_group": "P4/mmm", "property": "orbital make-up of the electronic states", "method": {"name": "r²SCAN, with Löwdin's projections of the states", "program": "our DFT code", "known_error": "In our tests on 61 crystals, our DFT code and VASP agreed within 0.05 eV on a centre and 1 point on a share nine times in ten, but another choice of orbitals often changes a share by 10 to 60% of itself, and typically moves a centre by 0.1 eV, or by 0.3 for an early metal's d and 0.7 for a metal's p."}, "notes": ["Our DFT code projects the states on free atoms' orbitals, made orthogonal by Löwdin's method, and our own script averages over energy, so counts and shares are approximate.", "A shell's centre is the mean energy of the middle 80% of its filled states, over all its element's atoms, and its marks are the means around their 10% and 90% points. Its count includes its share of the bonds, so a formally empty shell has one too.", "Energies are from the Fermi level, and states are counted down to −12 eV, or −17 for Zr 4d. A shell may have gaps between its marks, so its centre is a mean and needn't be a level. Weight in a distant band can pull a mark far out, and the centre too.", "Densities of states are of both spins, and are converged to about 5%, except beside narrow peaks and in dips. Those at the Fermi level are averaged over about 0.1 eV, so beside a steep edge they take in its tail.", "The rest of the states lies in shells that aren't named, such as most elements' outer s, or in no orbital, as between the atoms. Most metals' empty p shells aren't projected on, so their neighbours' counts and shares take in part of that weight."], "values": {"filled_shells": {"Zr 4d": {"electrons_per_atom": 3.1, "centre_eV": -1.93, "lower_mark_eV": -3.5, "upper_mark_eV": -0.4}, "Tc 4d": {"electrons_per_atom": 6.3, "centre_eV": -1.88, "lower_mark_eV": -3.3, "upper_mark_eV": -0.7}}, "states_at_the_fermi_level_per_eV_per_atom": 0.64, "mean_states_per_eV_per_atom_in_ranges_from_the_fermi_level": {"−1.5 to 0 eV": 1.1, "−0.3 to 0 eV": 0.77, "0 to 0.3 eV": 0.55, "0 to 1.5 eV": 0.55}, "shares_at_the_fermi_level_percent": {"Zr 4d": 55, "Tc 4d": 18, "the rest": 27}, "states_at_the_fermi_level_per_eV_per_atom_of_its_element": {"Zr 4d": 0.69, "Tc 4d": 0.34}}, "structure": {"cell": {"a": 3.327, "c": 10.561}, "sites": [["Mg", "1a", 0, 0, 0], ["Zr", "1d", 0.5, 0.5, 0.5], ["Zr", "2h", 0.5, 0.5, 0.2003], ["Tc", "2g", 0, 0, 0.3392]], "relaxed_in": "r²SCAN", "starting_structure": "a calculated one from the Alexandria database"}, "ground_state": {"method": "r²SCAN", "program": "our DFT code", "energy_above_hull_meV_per_atom": 0, "magnetic_order": "none"}, "notes_on_the_results": {"notes": ["Within 1.5 eV of the Fermi level the density of states, per eV and atom and averaged over about 0.1 eV, is highest (1.65) at −1.40 eV. Within 1.5 eV of the Fermi level it is lowest (0.31) at +0.65 eV."]}, "run_times": {"this_property": ["Our DFT code, r²SCAN single point with density of states (6 atoms, 484 k-points, 2,800-point k-mesh for the density of states): 47 s on 4 vCPUs (Intel Xeon)."]}}